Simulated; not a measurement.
{"formula": "Cd2InPaO6", "space_group": "R3", "property": "relaxed structure and formation energy", "method": {"name": "r²SCAN", "program": "dft", "known_error": "On compounds of Pa to Cm in our tests, with or without rVV10, it missed over 50 measured formation enthalpies by 0.07 to 0.08 eV per atom and 147 volumes by 2.2% on average. Its competing phases and elements may have used any of our builds. Put on one zero, their energies agreed within 0.13 meV per atom in nine of ten, but about one magnetic run in fifty ended in another state."}, "notes": ["A learned potential took the relaxation's first steps, and DFT finished it. No distortion of lower symmetry was looked for, except any that an order of spins or orbitals brings, so the crystal may be unstable against one.", "The values with spin–orbit coupling rest on a further run, with no atom moved. All the others leave it out. With Pa to Cm we haven't tested the coupling's effect on the formation energy against measurement, and it can differ much between functionals and between programs.", "The hull is built from a list of measured and predicted phases of these elements, in the same method. Most of those were relaxed by a learned potential and then loosely by DFT, which in a few left the potential's cell as it was.", "In our tests the cohesive energies of Th to Cm missed by up to 1 eV per atom.", "A label such as Cd1 counts that element's sites, in the structure's order.", "Our list of phases has no other structure of this formula, so none was compared.", "Few compounds of Pa have been made, so a missing competing phase is likelier than usual.", "Protactinium has no stable isotope, so this crystal is radioactive.", "Where empty 5f levels set the gap, that in r²SCAN can be far narrower than a hybrid functional's, and we haven't tested it against measurement.", "With spin–orbit coupling a gap in r²SCAN is usually too narrow, so it needn't be nearer the real one than the gap without."], "structure": {"cell": {"a": 5.678, "c": 14.945}, "sites": [["Cd", "3a", 0, 0, 0], ["Cd", "3a", 0, 0, 0.4992], ["In", "3a", 0, 0, 0.7191], ["Pa", "3a", 0, 0, 0.2185], ["O", "9b", 0.051, 0.6977, 0.2912], ["O", "9b", 0.0525, 0.3516, 0.7909]], "relaxed_in": "r²SCAN", "before_relaxation": {"source": "a calculated one from the Alexandria database", "space_group": "R3", "cell": {"a": 5.738, "c": 15.146}, "sites": [["Cd", "3a", 0, 0, 0], ["Cd", "3a", 0, 0, 0.4993], ["In", "3a", 0, 0, 0.7195], ["Pa", "3a", 0, 0, 0.2185], ["O", "9b", 0.0511, 0.7017, 0.2923], ["O", "9b", 0.054, 0.3513, 0.7925]]}}, "values": {"formation_energy_eV_per_atom": -2.292, "energy_above_hull_meV_per_atom": 52, "cohesive_energy_eV_per_atom": 5.09, "band_gap_eV": 2.57, "gap_is_direct": false, "least_direct_gap_eV": 2.88, "density_g_per_cm3": 7.96, "volume_Å3_per_atom": 13.91, "magnetic_order": "none", "formation_energy_with_spin_orbit_eV_per_atom": -2.302, "band_gap_with_spin_orbit_eV": 2.46, "least_direct_gap_with_spin_orbit_eV": 2.87, "dimensions_of_bonding": 3, "is_polar": true, "nearest_neighbours_Å": {"In–O": 2.15, "Pa–O": 2.17, "Cd–O": 2.22}, "neighbours": {"Cd1": "6 O (3 at 2.22 and 3 at 2.52 Å) [CdO₆ octahedron, uneven bonds, angles 72 to 112°]", "Cd2": "6 O (3 at 2.23 and 3 at 2.53 Å) [CdO₆ octahedron, uneven bonds, angles 71 to 113°]", "In": "6 O (3 at 2.15 and 3 at 2.21 Å) [InO₆ octahedron, angles 83 to 97°]", "Pa": "6 O (3 at 2.17 and 3 at 2.21 Å) [PaO₆ octahedron, angles 84 to 97°]", "O1": "1 Pa at 2.17 Å, 1 In at 2.21 Å and 2 Cd at 2.22 and 2.53 Å", "O2": "1 In at 2.15 Å, 1 Pa at 2.21 Å and 2 Cd at 2.23 and 2.52 Å"}, "shortest_distances_of_other_pairs_Å": {"Cd–Pa": 3.27, "Cd–In": 3.29}, "lowest_mixture_of_other_formulas": [{"formula": "CdPa2O6", "space_group": "Immm", "share_of_atoms": 0.45, "formation_energy_eV_per_atom": -3.33, "structure_is_by_analogy": true}, {"formula": "CdIn2O4", "space_group": "Fd-3m", "share_of_atoms": 0.35, "formation_energy_eV_per_atom": -1.698, "structure_is_from": "the Materials Project"}, {"formula": "CdO", "space_group": "Fm-3m", "share_of_atoms": 0.2, "formation_energy_eV_per_atom": -1.257, "structure_is_from": "the Materials Project"}], "energy_above_that_mixture_meV_per_atom": 52}, "notes_on_the_results": {"notes": ["Through its 6 O, Cd1 shares a face with 1 Pa, edges with 3 In, and corners with 6 Cd (Cd–O–Cd 120°) and 3 Pa. Through its 6 O, Cd2 shares a face with 1 In, edges with 3 Pa, and corners with 6 Cd (Cd–O–Cd 120°) and 3 In. Through its 6 O, In shares a face with 1 Cd, edges with 3 Cd, and corners with 3 Cd and 6 Pa. Through its 6 O, Pa shares a face with 1 Cd, edges with 3 Cd, and corners with 3 Cd and 6 In.", "The formation energy is relative to hcp Cd, tetragonal In, tetragonal Pa and O₂ molecules.", "No moments survive from a start with parallel spins.", "The band gap is indirect, from the zone-boundary point k = (0.5, 0, 0.5) to Γ. The least direct gap lies at Γ. Here k is in the reciprocal axes of the conventional cell."]}, "run_times": {"relaxation_and_ground_state": ["The learned potential PET-MAD, first guess at the structure, which DFT may not use (10 atoms): 15 s on 4 vCPUs (AMD EPYC).", "r²SCAN single point, 3 runs (10 atoms): from 12 s (50 k-points) to 30 s (320 k-points) on 4 vCPUs (Intel Xeon), summing to 60 s.", "r²SCAN relaxation (10 atoms, 4×4×4 k-mesh, 6 steps): 22 s on 4 vCPUs (Intel Xeon).", "r²SCAN single point with band energies, 2 runs (10 atoms, 4×4×4 k-mesh): 15 s (bands at 31 k-points) and 28 s (bands at 89 k-points) on 4 vCPUs (Intel Xeon).", "r²SCAN+SOC single point with band energies (10 atoms, 50 k-points, bands at 10 k-points): 20 s on 4 vCPUs (Intel Xeon).", "r²SCAN+SOC single point with band energies (10 atoms, 50 k-points, with a search for the band edges over many further k-points): 17 s on 16 vCPUs (Intel Xeon).", "Together these used 15 vCPU-minutes."]}}